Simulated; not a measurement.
{"formula": "La8PdAs3Te4", "space_group": "R-3m", "property": "electric field gradients and quadrupole couplings", "method": {"name": "r²SCAN+rVV10", "program": "dft", "known_error": "In our tests on 74 crystals, none a known magnet or with a U, 83 quadrupole couplings lay typically 10% from the measured ones, but small ones can be far off, and in four salts with nearly degenerate d orbitals Fe's Mössbauer splittings were mostly 1.6 to 3 times too large."}, "notes": ["The gradients are for atoms at rest. Vzz is the tensor's principal value of largest size. A coupling is the size of eQVzz/h, for the isotope's tabulated quadrupole moment Q (Stone, IAEA, INDC(NDS)-0833, 2021). A site's number counts its element's sites in the structure's order.", "Spin–orbit coupling is left out, which can move the gradients at and beside Te. In our tests it moved some heavy elements' by next to nothing, and Bi's in Bi₂Se₃ by over half.", "The gradients are those of the magnetic state, whose order, uneven filling of the orbitals or slight distortion can give a site a gradient or an asymmetry that the structure's symmetry forbids. Where it makes a site's atoms differ, the largest is given. An NQR line leaves out the hyperfine field of that order, which would split it."], "caution": "Some of these results are doubtful; see the notes after them.", "structure": {"cell": {"a": 8.87, "c": 22.16}, "sites": [["La", "6c", 0, 0, 0.2585], ["La", "18h", 0.1677, 0.8323, 0.5922], ["Pd", "3a", 0, 0, 0], ["As", "9e", 0.5, 0, 0], ["Te", "3b", 0, 0, 0.5], ["Te", "9d", 0.5, 0, 0.5]], "relaxed_in": "r²SCAN+rVV10", "starting_structure": "a calculated one from the Alexandria database"}, "values": {"sites": {"La1": {"Vzz_1e21_V_per_m2": 0.59, "asymmetry": 0.0, "isotope": "139La", "quadrupole_coupling_size_MHz": 2.94, "highest_NQR_line_MHz": 0.631}, "La2": {"Vzz_1e21_V_per_m2": 2.82, "asymmetry": 0.01, "isotope": "139La", "quadrupole_coupling_size_MHz": 14.1, "highest_NQR_line_MHz": 3.01}, "Pd": {"Vzz_1e21_V_per_m2": null}, "As": {"Vzz_1e21_V_per_m2": -1.2, "asymmetry": 0.89, "Vzz_axis": "at right angles to c", "isotope": "75As", "quadrupole_coupling_size_MHz": 9.02, "highest_NQR_line_MHz": 5.08}, "Te1": {"Vzz_1e21_V_per_m2": 1.25, "asymmetry": 0.0}, "Te2": {"Vzz_1e21_V_per_m2": 1.15, "asymmetry": 0.59}}}, "ground_state": {"method": "r²SCAN+rVV10", "program": "dft", "energy_above_hull_meV_per_atom": 40, "magnetic_order": "ferromagnetic", "kind_of_order_is_decided_in_this_method": false}, "notes_on_the_results": {"notes": ["In 10²¹ V/m², Vzz comes out as −0.7 (asymmetry 0.00) at Pd. That isn't given as a value, since it's what is left of large parts that cancel, on which our codes have disagreed.", "By Löwdin's projections, As's p orbital along the axis of Vzz holds 1.32 electrons, and the two across it 1.32 each on average. These counts move charge from anions to cations, so they compare only between sites with like neighbours, and to about 0.03 electron. In our tests an imbalance of under 0.2 electron followed the gradient poorly.", "At La1, La2, Te1 and Te2, a coarser mesh of k-points may change the gradient by up to a quarter, or by 0.04 × 10²¹ V/m² where it is small.", "Where the asymmetry is near 1, Vzz's sign and axis say little.", "The remaining notes are on the crystal's structure and ground state.", "The magnetic order is undecided, since the lowest states are too close to rank with confidence. DFT often gives a metal weak moments that the real one lacks, so this one's may not be real."]}, "run_times": {"this_property": ["r²SCAN+rVV10 single point with electric field gradients, 2 runs (16 atoms, spin-polarised): 50 s (7×7×7 k-mesh) and 1.7 min (6×6×6 k-mesh) on 16 vCPUs.", "r²SCAN+rVV10 single point (16 atoms, 432 k-points, spin-polarised): 2.5 min on 16 vCPUs (Intel Xeon).", "Together these used 81 vCPU-minutes."]}}